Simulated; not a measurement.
{"formula": "Cr2TiO4", "space_group": "I4_1/amd", "property": "band gap", "method": {"name": "HSE06, without phonons or spin–orbit coupling", "program": "dft", "known_error": "In our tests on 44 magnetic insulators of 3d metals, HSE06 missed the measured gap, mostly an edge of absorption, by 0.7 eV on average, and was usually too wide."}, "notes": ["Whether the gap is direct is judged in the zone of the magnetic cell, which is twice as large as the crystal's primitive cell and folds its bands.", "Excitations within a partly filled d shell can absorb light far below this gap.", "The remaining notes are on the crystal's structure and ground state.", "r²SCAN+U can choose the wrong magnetic order, or give one to a crystal that really has none."], "caution": "The crystal's structure or ground state is in some doubt; see the notes after the results.", "values": {"band_gap_eV": 2.75, "gap_type": "indirect", "least_direct_gap_eV": 2.94, "sizes_of_the_largest_moments_within_atomic_spheres_μB": {"Cr": 3.0}}, "structure": {"origin_choice": 2, "cell": {"a": 5.754, "c": 10.396}, "sites": [["Cr", "8c", 0, 0, 0], ["Ti", "4b", 0, 0.25, 0.375], ["O", "16h", 0, 0.0107, 0.7263]], "relaxed_in": "r²SCAN+U (U = 1 eV on Cr and 1.4 eV on Ti)", "starting_structure": "a calculated one from the Open Quantum Materials Database"}, "ground_state": {"method": "r²SCAN+U", "program": "dft", "energy_above_hull_meV_per_atom": 113, "band_gap_eV": 1.6, "magnetic_order": "antiferromagnetic"}, "notes_on_the_results": {"notes": ["The remaining notes are on the crystal's structure and ground state.", "The lowest calculated mixture of competing phases rests on the fitted energy of Cr, with which that metal's compounds are usually off by 0.1 eV for each of its atoms, and seldom by over 0.3. Alloys and other metal-rich compounds of Cr are left out in r²SCAN+U, and one of them might lower the mixture.", "In its magnetic order, a distortion shifts atoms by up to 0.02 Å, which is averaged out in the structure that is given."]}, "run_times": {"this_property": ["HSE06 single point with band energies (28 atoms, 18 k-points, bands at 4 k-points, spin-polarised): 56 s on 16 vCPUs (AMD EPYC)."]}}